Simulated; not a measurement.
{"formula": "Ca2MgRh2In3", "space_group": "Cm", "property": "Bader charges", "method": {"name": "r²SCAN, with Bader's analysis of the density", "program": "our DFT code", "known_error": "In our tests on over 100 crystals, our DFT code's and VASP's mean charges of an element differed by 0.01 e in the median, and by about 0.3 e at most, in perchlorates, where our DFT code's match a calculation with all the electrons."}, "notes": ["Sites are numbered by element in the order of the structure's list, and are given only where an element's atoms differ by 0.05 e or more.", "A Bader charge is not an oxidation state: in a salt it's usually smaller, and in an alloy it also counts how the atoms share the space.", "Our own script averages the atoms' charges, and gives any maximum of the density on a bond between two like atoms of a non-metal or metalloid to those atoms.", "Electrons between the atoms, as in an electride, count as an atom's unless the density has a maximum there."], "structure": {"cell": {"a": 10.409, "b": 4.272, "c": 7.973, "beta": 90.45}, "sites": [["Ca", "2a", 0, 0, 0], ["Ca", "2a", 0.1243, 0, 0.5038], ["Mg", "2a", 0.4049, 0, 0.3088], ["Rh", "2a", 0.2814, 0, 0.9997], ["Rh", "2a", 0.8423, 0, 0.5055], ["In", "2a", 0.4156, 0, 0.6969], ["In", "2a", 0.7133, 0, 0.2027], ["In", "2a", 0.7109, 0, 0.8069]], "relaxed_in": "r²SCAN", "starting_structure": "a calculated one from the Open Quantum Materials Database"}, "values": {"mean_charges_e": {"Ca": 1.36, "Mg": 1.37, "Rh": -1.66, "In": -0.26}, "charges_of_unlike_sites_e": {"Rh1": -1.53, "Rh2": -1.79, "In1": -0.16, "In2": -0.58, "In3": -0.04}, "mean_basin_volumes_Å3": {"Ca": 14.6, "Mg": 8.8, "Rh": 28.8, "In": 27.2}}, "ground_state": {"method": "r²SCAN", "program": "our DFT code", "energy_above_hull_meV_per_atom": 12, "magnetic_order": "none"}, "run_times": {"this_property": ["Our DFT code, r²SCAN single point with Bader charges (8 atoms, 540 k-points): 19 s on 16 vCPUs (AMD EPYC)."]}}